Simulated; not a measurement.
{"step": "AlH2(CH3)* → AlH(CH3)* + H*", "face": "θ-CuAl₂(001)", "about": "Part of a network of reactions for the thermal atomic layer deposition of CuAl2 on itself. The slab was cut from the crystal at rev-vdW-DF2's lattice (a = 6.044, c = 4.870 Å), and is 7.1 Å thick, with its lowest 55% of atoms held and Al outermost. In rev-vdW-DF2 it had the lowest surface energy of 29 endings of 9 low-index faces that aren't polar, each in its smallest cell, at chemical potentials midway between those of the film's equilibria with its two neighbouring solids. In rev-vdW-DF2's tests of this slab with Cl, CO and an adatom, a finer k-mesh than the energies' moved an energy of adsorption by up to 0.07 eV (5.8%), a wider cell (where the site was the same) by 0.02 eV (1.8%), and more held layers by 0.10 eV (8.0%), where the percentages are of those energies' mean size. The film is taken to be this form of the crystal, though it may grow in another, or be amorphous.", "method": "Plane-wave PAW DFT in our DFT code. rev-vdW-DF2 made the structures and vibrations, from starts that learned potentials proposed, and r²SCAN+rVV10, optB88-vdW and RPBE are single points on those structures. optB88-vdW is close kin to rev-vdW-DF2, so their agreement shows little, and RPBE has no dispersion, so it binds large fragments too weakly. A star marks what is adsorbed. Each fragment is alone in its cell on a clean face, where a film that grows is crowded and rough. Energies are electronic, with no zero-point energy unless they say so. The slab is Al64Cu24, with its lowest 48 atoms held, in a cell of 1.46 nm² by 25 Å, with a dipole correction. Its k-mesh is 3×3 for structures and 3×3 for energies, which are extrapolated from a Gaussian smearing of 0.2 eV. Each energy had a search for lower electronic states. rev-vdW-DF2's also tested for a magnet, and the other methods have spin only where it found one. Wavenumbers are with the slab held still, so by the reduced mass the stretch of a bond to one of its atoms is too low, by up to about half where that atom is much the lighter. Reactants and products are each at their lowest found, and apart, from runs that aren't among those timed here. Free molecules and solids were relaxed in rev-vdW-DF2 too, in cells and meshes of their own, and each method has one cutoff for them and the slab. Atoms count as bonded within 1.22 times the sum of their covalent radii plus 0.1 Å, and hollows of different stacking aren't told apart.", "search": "The learned potential PET-MAD began 18 scans and 40 guesses with the bonds half made, and refined the lowest, which it also tried at 24 other places. Another learned potential climbed from 32 copies of the lowest tops. DFT tried 2 of the lowest paths, and a lower one may exist. Moves between sites and conformers are taken to be faster than the step. One calculator jumped between all these structures, which is the likely cause of any warning on its trajectory's energy.", "known_errors": ["Against 15 barriers of small molecules on Ru, Rh, Ir and NiAl, derived from measurements (three are those of functionals that match molecular beams, one of them RPBE), the mean absolute error was 0.41 eV (46% of the mean size) in rev-vdW-DF2, 0.50 (55%) in r²SCAN+rVV10, 0.35 (39%) in optB88-vdW and 0.16 (18%) in RPBE. On average rev-vdW-DF2 put the 7 from the gas 0.56 eV (77%) too low, the 5 splittings on the surface 0.29 eV (31%) too low and the 3 recombinations 0.28 eV (22%) too high. In rev-vdW-DF2, 29 differences between them of over 0.2 eV (0.87 on average) were 58% off, and 86% had the right sign. So rev-vdW-DF2 missed our pass mark (0.2 eV and 25%, with differences under 50% off and 85% right in sign). RPBE met it. Trends between faces are barely tested. No measured case had a halogen, a precursor or a large ligand, or was on Mo or a silicide.", "In all 26 whole reactions that were checked against tabulated enthalpies (of metal halides, carbonyls and RuO₄), all four methods put the way from the gaseous precursor to the film too far uphill, by a mean 1.6 to 1.9 eV a molecule (47% to 57% of the mean size). Their spread doesn't show this error, and how it's shared among the steps is unknown.", "A random 162 steps were searched again on PET-MAD alone, about three times as hard and from another seed. In rev-vdW-DF2 its top was over 0.1 eV lower (about 14% of a typical barrier) in 24, and that much higher in 11. Only 10 of the lower ones were converged saddles that lead to the products, and those were at most 0.5 eV lower.", "As a test of the program alone, VASP made r²SCAN+rVV10 single points on the same structures for 1099 steps of smaller fragments without spin. Its barriers differed from our DFT code's by a mean 0.004 eV (0.6% of their mean size), and by at most 0.03."], "outcome": "The top is a saddle that was converged on DFT's forces, with a negative curvature along its mode. DFT relaxations from its two sides gave the structures before and after it. Those could stop at 0.05 eV/Å, so either may be a shelf and no true minimum.", "top_above_the_reactants_eV": {"rev-vdW-DF2": 0.36, "r²SCAN+rVV10": 0.51, "optB88-vdW": 0.34, "RPBE": 0.32, "range": "0.19 eV, 50% of their mean size (0.17 eV without RPBE)"}, "top_above_the_free_molecule_eV": {"rev-vdW-DF2": -1.53, "r²SCAN+rVV10": -1.63, "optB88-vdW": -1.55, "RPBE": -1.19, "range": "0.44 eV, 30% of their mean size (0.10 eV without RPBE)", "signs": "agree"}, "reaction_energy_eV": {"rev-vdW-DF2": 0.21, "r²SCAN+rVV10": 0.36, "optB88-vdW": 0.13, "RPBE": 0.15, "range": "0.23 eV, 108% of their mean size (0.23 eV without RPBE)", "signs": "agree"}, "rates": {"about": "By transition-state theory, at kT/h over the highest in free energy of the top and the two sides, with no tunnelling, diffusion or count of equivalent paths. Where two fragments meet, a constant is per site, and is to be multiplied by both coverages. The adsorbate's atoms vibrate harmonically on a rigid slab, with imaginary modes and those under 50 cm⁻¹ raised to that, which understates the entropy of what is loosely bound.", "°C": [200, 300, 400], "forward": {"rev-vdW-DF2_zero_point_change_to_the_top_eV": -0.05, "rev-vdW-DF2_prefactor_over_the_top_at_300_°C_per_s": "9.3e+12", "log10_rate_constant_per_s": {"rev-vdW-DF2": [9.6, 10.2, 10.7], "r²SCAN+rVV10": [7.9, 8.9, 9.5], "optB88-vdW": [9.8, 10.4, 10.8], "RPBE": [10.0, 10.6, 11.0], "range": [2.1, 1.7, 1.5], "range_without_RPBE": [1.9, 1.5, 1.3]}}, "backward": {"rev-vdW-DF2_zero_point_change_to_the_top_eV": -0.02, "rev-vdW-DF2_prefactor_over_the_top_at_300_°C_per_s": "7.7e+12", "log10_rate_constant_per_s": {"rev-vdW-DF2": [11.4, 11.7, 11.9], "r²SCAN+rVV10": [11.4, 11.7, 11.9], "optB88-vdW": [10.7, 11.1, 11.4], "RPBE": [11.3, 11.6, 11.8], "range": [0.7, 0.6, 0.5], "range_without_RPBE": [0.7, 0.6, 0.5]}}, "from_the_gas": {"about": "Of an ideal gas that is trapped at every collision, and then either leaves or takes this step, on 15 sites a nm².", "collisions_per_site_and_s_at_10_Pa": [12000.0, 11000.0, 10000.0], "log10_chance_per_collision": {"rev-vdW-DF2": [0.0, 0.0, 0.0], "r²SCAN+rVV10": [0.0, 0.0, 0.0], "optB88-vdW": [0.0, 0.0, 0.0], "RPBE": [0.0, 0.0, 0.0], "range": [0.0, 0.0, 0.0], "range_without_RPBE": [0.0, 0.0, 0.0]}}}, "in_rev-vdW-DF2": {"apart": {"AlH2(CH3)*": "Al to 3 Al; H to 1 Al (×2)", "AlH(CH3)*": "Al to 3 Al; H to 1 Al", "H*": "H to 1 Al"}, "along_the_path": {"before": {"eV_against_the_top_on_the_structures_mesh": -0.37, "parting_Al1–H6_Å": 1.72, "bonded": "Al to 3 Al; H to 1 Al (×2)"}, "top": {"eV_against_the_top_on_the_structures_mesh": 0.0, "parting_Al1–H6_Å": 2.39, "bonded": "Al to 3 Al; H to 1 Al (×2)"}, "after": {"eV_against_the_top_on_the_structures_mesh": -0.05, "parting_Al1–H6_Å": 3.12, "bonded": "Al to 3 Al; H to 1 Al (×2)"}}, "at_the_top": {"bonds_to_the_slab_Å": {"Al1–Al(s)": [2.64, 2.67, 2.8], "H6–Al(s)": [1.66], "H7–Al(s)": [1.74]}, "own_bonds_Å": {"Al1–C2": 1.96, "C2–H3": 1.1, "C2–H4": 1.1, "C2–H5": 1.1, "Al1–H7": 1.75}, "bader_charge_e": -1.0, "bader_charges_e": {"Al1": 1.27, "C2": -0.71, "H3": 0.01, "H4": 0.01, "H5": 0.01, "H6": -0.72, "H7": -0.86}, "work_function_eV": {"clean": 4.06, "with_it": 4.14}, "largest_move_of_a_slab_atom_Å": 0.53, "wavenumbers_cm-1": "113i 32 65 79 173 204 383 463 578 624 631 648 1161 1215 1304 1396 1400 1515 2939 3019 3026", "structure_Å": "Al1 0.00 0.00 2.17; C2 -0.40 0.20 4.08; H3 0.49 -0.01 4.69; H4 -0.73 1.23 4.30; H5 -1.20 -0.49 4.39; H6 -1.68 -1.68 1.88; H7 0.91 -1.46 1.85; Al(s) 0.85 -1.47 0.11; Al(s) 1.52 1.55 0.41; Al(s) -1.21 0.63 -0.08; Al(s) -2.19 -2.18 0.39"}}, "notes": ["No barrier was sought between the gas and its adsorbed state."], "run_times": ["a search for a fragment's poses with the learned potential PET-MAD (95 atoms): 266 s on 16 vCPUs (AMD EPYC).", "a search for a step's saddles with the learned potential PET-MAD (95 atoms): 1,086 s on 16 vCPUs (AMD EPYC).", "rev-vdW-DF2 search for a saddle and its ends in our DFT code, with the learned potential PET-MAD choosing the steps (95 atoms): 1,503 s on 16 vCPUs (AMD EPYC).", "rev-vdW-DF2 relaxation of a slab in our DFT code (88 atoms): 45 s on 16 vCPUs (AMD EPYC).", "rev-vdW-DF2 single point on a slab in our DFT code, with a search for lower electronic states, 3 runs (88 to 95 atoms): 29 to 278 s each on 16 vCPUs (AMD EPYC).", "r²SCAN+rVV10 single point on a slab in our DFT code, with a search for lower electronic states, 2 runs (88 to 95 atoms): 112 to 218 s each on 16 vCPUs (AMD EPYC).", "optB88-vdW single point on a slab in our DFT code, with a search for lower electronic states, 2 runs (88 to 95 atoms): 32 to 54 s each on 16 vCPUs (AMD EPYC).", "RPBE single point on a slab in our DFT code, with a search for lower electronic states, 2 runs (88 to 95 atoms): 34 to 59 s each on 16 vCPUs (AMD EPYC).", "searches for saddles and their ends with a learned potential, and not DFT (95 atoms): 28 s on one shared H100.", "rev-vdW-DF2 force constants of an adsorbate by finite differences in our DFT code, 2 runs (95 atoms): 521 to 813 s each on 16 vCPUs (AMD EPYC)."]}